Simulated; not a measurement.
{"formula": "BiCuOSe", "space_group": "P4/nmm", "property": "the elastic constants, and the bulk, shear and Young's moduli", "method": {"name": "small strains, starting from the crystal as relaxed in LAK", "program": "VASP 6.6.1", "run_in": "LAK", "as_run": ["VASP strained the relaxed crystal, in LAK."], "in_general": "The cell is strained slightly along each independent direction, its atoms are relaxed, and the elastic constants are read from the stresses, in the ground state's own method and magnetic order. The moduli are Hill's means for a dense polycrystal at 0 K. They say how a perfect crystal gives at first, and nothing of when it yields or breaks. Our DFT code, VASP or ABINIT gives the forces and stresses, and our own scripts fit the constants to them. Outside our DFT code they also relax the atoms, and they correct VASP's stress for its cutoff."}, "notes": ["VASP strained the relaxed crystal, in LAK."], "structure": {"origin_choice": 2, "cell": {"a": 3.981, "c": 9.301}, "sites": [["Bi", "2c", 0.25, 0.25, 0.3645], ["Cu", "2a", 0.75, 0.25, 0], ["O", "2b", 0.75, 0.25, 0.5], ["Se", "2c", 0.25, 0.25, 0.8298]], "relaxed_in": "LAK", "starting_structure": "a calculated one from the Materials Project"}, "values": {"bulk_modulus_in_GPa": 71, "shear_modulus_in_GPa": 24, "Young's_modulus_in_GPa": 64}, "notes_on_the_results": {"notes": ["Elastic constants in GPa (atoms relaxed under strains of about 1%, x along a and y in the plane of a and b): C₁₁ = 135, C₁₂ = 55.3, C₁₃ = 46.9, C₃₃ = 89.9, C₄₄ = 13.2, C₆₆ = 36.9.", "A polycrystal, by Hill's mean: bulk modulus 71.4 GPa, shear modulus 23.9 GPa, Young's modulus 64.4 GPa, Poisson's ratio 0.35."]}, "run_times": {"this_calculation": ["The learned potential PET-OMat, finite-difference Hessian to precondition DFT's relaxation, 5 runs (8 atoms): 7 to 9 s each on 4 vCPUs, summing to 42 s.", "VASP, LAK relaxation in a fixed cell for the elastic constants, 4 runs (8 atoms, 2,312 k-points): from 10 min (3 steps) to 73 min (8 steps) on 32 vCPUs, summing to 2.4 h.", "VASP, LAK relaxation in a fixed cell for the elastic constants (8 atoms, 2,312 k-points, 2 steps): 8.7 min on 16 vCPUs (AMD EPYC).", "VASP, LAK single point for the elastic constants (8 atoms, 2,312 k-points): 6.2 min on 16 vCPUs (AMD EPYC).", "Together these used 80 vCPU-hours."]}}